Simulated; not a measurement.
{"series": "AlN with 8 Ca on cation sites and 8 X on cation sites, in a cell of 48 formula units, as a film at +1% strain", "what_changes": "the element X", "about": "These values are gathered from the members' own records, and the series may have further members that aren't given here. A pair of members is compared in the methods that have both. The methods disagree on it if two put it in opposite orders, each by more than any stated margin, and it's otherwise too close to tell if one is within that margin. Signs are counted likewise. A percentage is null where the mean size is within the margin. Agreement between methods doesn't show that they're right.", "quantities": [{"quantity": "the wurtzite phase's gap, in eV", "methods_and_checks": ["DFT, from structures that the learned potential PET-MAD proposed. Each semilocal functional has its own relaxations, and any other method is a single point on those of r²SCAN+rVV10. A film is a bulk cell, strained from its own composition's stress-free wurtzite phase. The gap counts a defect's level. The nearest checks against measurements follow. The HSE06 gap, against AlScN, AlBN, AlYN and ZnMgO films: 12% off on 13 values (mark 10%); the changes are 39% off; 7 of 8 go the right way. This missed our marks."], "members": [{"member": "Ti", "r²SCAN+rVV10": 1.61, "r²SCAN": 1.62, "PBEsol": 1.36, "LDA": 1.33, "HSE06": 2.49}, {"member": "Zr", "r²SCAN+rVV10": 1.87, "r²SCAN": 1.9, "PBEsol": 1.54, "LDA": 1.48, "HSE06": 2.63}, {"member": "Hf", "r²SCAN+rVV10": 2.12, "r²SCAN": 2.16, "PBEsol": 1.76, "LDA": 1.69, "HSE06": 2.91}, {"member": "Si", "r²SCAN+rVV10": 2.83, "r²SCAN": 2.83, "PBEsol": 2.28, "LDA": 2.48, "HSE06": 3.59}], "agreement": {"margin": 0.03, "all methods": {"on_each_member's_sign": {"agree": 4, "disagree": 0}, "on_each_pair's_order": {"agree": 6, "disagree": 0}}, "r²SCAN against r²SCAN+rVV10": {"on_each_member's_sign": {"agree": 4, "disagree": 0}, "on_each_pair's_order": {"agree": 6, "disagree": 0}, "mean_difference": 0.02, "mean_absolute_difference_as_percent_of_the_mean_size": 0.9, "mean_absolute_difference_in_changes_between_members_as_percent_of_their_mean_size": 3.6}, "PBEsol against r²SCAN+rVV10": {"on_each_member's_sign": {"agree": 4, "disagree": 0}, "on_each_pair's_order": {"agree": 6, "disagree": 0}, "mean_difference": -0.373, "mean_absolute_difference_as_percent_of_the_mean_size": 17.7, "mean_absolute_difference_in_changes_between_members_as_percent_of_their_mean_size": 23.8}, "LDA against r²SCAN+rVV10": {"on_each_member's_sign": {"agree": 4, "disagree": 0}, "on_each_pair's_order": {"agree": 6, "disagree": 0}, "mean_difference": -0.363, "mean_absolute_difference_as_percent_of_the_mean_size": 17.2, "mean_absolute_difference_in_changes_between_members_as_percent_of_their_mean_size": 12.5}, "HSE06 against r²SCAN+rVV10": {"on_each_member's_sign": {"agree": 4, "disagree": 0}, "on_each_pair's_order": {"agree": 6, "disagree": 0}, "mean_difference": 0.797, "mean_absolute_difference_as_percent_of_the_mean_size": 37.8, "mean_absolute_difference_in_changes_between_members_as_percent_of_their_mean_size": 10.0}}}, {"quantity": "the barrier to uniform reversal by the layered hexagonal structure, in meV per formula unit", "methods_and_checks": ["DFT, from structures that the learned potential PET-MAD proposed. Each semilocal functional has its own relaxations, and any other method is a single point on those of r²SCAN+rVV10. A film is a bulk cell, strained from its own composition's stress-free wurtzite phase. A barrier is its top over the starting state, so it leaves out the larger climb from any lower structure on the way. Barriers have no measured values. The nearest checks against measurements follow, for r²SCAN+rVV10. The steepest slope of a uniform reversal's energy against its polarisation, in stress-free cells, against alloy films' coercive fields: 4.0 times as large on 9 values (mark 50%). This missed our marks. In clamped AlScN it's 6 times. Films switch by nuclei and moving walls. That slope's relative changes, against those of coercive fields: the changes are 39% off; 12 of 14 go the right way. This met our marks."], "members": [{"member": "Ti", "r²SCAN+rVV10": 271.3, "r²SCAN": 281.2, "PBEsol": 228.5, "LDA": 222.6, "HSE06": 274.5}, {"member": "Zr", "r²SCAN+rVV10": 250.2, "r²SCAN": 258.9, "PBEsol": 209.9, "LDA": 206.3, "HSE06": 248.9}, {"member": "Hf", "r²SCAN+rVV10": 252.9, "r²SCAN": 262.1, "PBEsol": 214.9, "LDA": 211.0, "HSE06": 257.4}, {"member": "Si", "r²SCAN+rVV10": 425.3, "r²SCAN": 429.2, "PBEsol": 377.4, "LDA": 380.9, "HSE06": 425.6}], "agreement": {"margin": 2.0, "all methods": {"on_each_member's_sign": {"agree": 4, "disagree": 0}, "on_each_pair's_order": {"agree": 6, "disagree": 0}}, "r²SCAN against r²SCAN+rVV10": {"on_each_member's_sign": {"agree": 4, "disagree": 0}, "on_each_pair's_order": {"agree": 6, "disagree": 0}, "mean_difference": 7.92, "mean_absolute_difference_as_percent_of_the_mean_size": 2.6, "mean_absolute_difference_in_changes_between_members_as_percent_of_their_mean_size": 3.4}, "PBEsol against r²SCAN+rVV10": {"on_each_member's_sign": {"agree": 4, "disagree": 0}, "on_each_pair's_order": {"agree": 6, "disagree": 0}, "mean_difference": -42.3, "mean_absolute_difference_as_percent_of_the_mean_size": 14.1, "mean_absolute_difference_in_changes_between_members_as_percent_of_their_mean_size": 5.9}, "LDA against r²SCAN+rVV10": {"on_each_member's_sign": {"agree": 4, "disagree": 0}, "on_each_pair's_order": {"agree": 6, "disagree": 0}, "mean_difference": -44.7, "mean_absolute_difference_as_percent_of_the_mean_size": 14.9, "mean_absolute_difference_in_changes_between_members_as_percent_of_their_mean_size": 3.8}, "HSE06 against r²SCAN+rVV10": {"on_each_member's_sign": {"agree": 4, "disagree": 0}, "on_each_pair's_order": {"agree": 6, "disagree": 0}, "mean_difference": 1.67, "mean_absolute_difference_as_percent_of_the_mean_size": 0.8, "mean_absolute_difference_in_changes_between_members_as_percent_of_their_mean_size": 3.7}}}, {"quantity": "the barrier on the lowest free path found, in meV per formula unit", "methods_and_checks": ["DFT, from structures that the learned potential PET-MAD proposed. Each semilocal functional has its own relaxations, and any other method is a single point on those of r²SCAN+rVV10. A film is a bulk cell, strained from its own composition's stress-free wurtzite phase. A barrier is its top over the starting state, so it leaves out the larger climb from any lower structure on the way. On a free path the rows of atoms needn't reverse in step, so its barrier depends on the cell's size. The main method is r²SCAN+rVV10. The other methods have only the saddle that is highest in the main one. Barriers have no measured values. The nearest checks against measurements follow, for r²SCAN+rVV10. The steepest slope of a uniform reversal's energy against its polarisation, in stress-free cells, against alloy films' coercive fields: 4.0 times as large on 9 values (mark 50%). This missed our marks. In clamped AlScN it's 6 times. Films switch by nuclei and moving walls. That slope's relative changes, against those of coercive fields: the changes are 39% off; 12 of 14 go the right way. This met our marks."], "members": [{"member": "Ti", "r²SCAN+rVV10": 47.8, "r²SCAN": 46.0, "PBEsol": 45.4, "LDA": 46.6, "HSE06": 44.8}, {"member": "Zr", "r²SCAN+rVV10": 41.4, "r²SCAN": 40.2, "PBEsol": 39.2, "LDA": 39.2, "HSE06": 40.1}, {"member": "Hf", "r²SCAN+rVV10": 45.0, "r²SCAN": 43.5, "PBEsol": 42.3, "LDA": 42.8, "HSE06": 42.6}, {"member": "Si", "r²SCAN+rVV10": 67.2, "r²SCAN": 67.1, "PBEsol": 63.2, "LDA": 63.6, "HSE06": 68.0}], "agreement": {"margin": 2.0, "all methods": {"on_each_member's_sign": {"agree": 4, "disagree": 0}, "on_each_pair's_order": {"agree": 6, "disagree": 0}}, "r²SCAN against r²SCAN+rVV10": {"on_each_member's_sign": {"agree": 4, "disagree": 0}, "on_each_pair's_order": {"agree": 6, "disagree": 0}, "mean_difference": -1.15, "mean_absolute_difference_as_percent_of_the_mean_size": 2.3, "mean_absolute_difference_in_changes_between_members_as_percent_of_their_mean_size": 6.7}, "PBEsol against r²SCAN+rVV10": {"on_each_member's_sign": {"agree": 4, "disagree": 0}, "on_each_pair's_order": {"agree": 6, "disagree": 0}, "mean_difference": -2.82, "mean_absolute_difference_as_percent_of_the_mean_size": 5.6, "mean_absolute_difference_in_changes_between_members_as_percent_of_their_mean_size": 7.1}, "LDA against r²SCAN+rVV10": {"on_each_member's_sign": {"agree": 4, "disagree": 0}, "on_each_pair's_order": {"agree": 6, "disagree": 0}, "mean_difference": -2.3, "mean_absolute_difference_as_percent_of_the_mean_size": 4.6, "mean_absolute_difference_in_changes_between_members_as_percent_of_their_mean_size": 9.0}, "HSE06 against r²SCAN+rVV10": {"on_each_member's_sign": {"agree": 4, "disagree": 0}, "on_each_pair's_order": {"agree": 6, "disagree": 0}, "mean_difference": -1.47, "mean_absolute_difference_as_percent_of_the_mean_size": 3.7, "mean_absolute_difference_in_changes_between_members_as_percent_of_their_mean_size": 15.6}}}, {"quantity": "the polarisation that reverses by the layered hexagonal structure, in μC/cm²", "methods_and_checks": ["DFT, from structures that the learned potential PET-MAD proposed. Each semilocal functional has its own relaxations, and any other method is a single point on those of r²SCAN+rVV10. A film is a bulk cell, strained from its own composition's stress-free wurtzite phase. The nearest checks against measurements follow, for r²SCAN+rVV10. The polarisation, against the remanent one of AlScN, AlBN, AlYN, AlGdN, GaScN and ZnMgO films: 7% off on 15 values (mark 10%); the changes are 37% off; 6 of 6 go the right way. This met our marks."], "members": [{"member": "Ti", "r²SCAN+rVV10": 113.7, "r²SCAN": 113.9, "PBEsol": 112.2, "LDA": 113.2}, {"member": "Zr", "r²SCAN+rVV10": 105.3, "r²SCAN": 105.6, "PBEsol": 103.8, "LDA": 104.3}, {"member": "Hf", "r²SCAN+rVV10": 106.5, "r²SCAN": 106.8, "PBEsol": 105.2, "LDA": 105.9}, {"member": "Si", "r²SCAN+rVV10": 123.1, "r²SCAN": 122.8, "PBEsol": 122.1, "LDA": 123.8}], "agreement": {"margin": 0.3, "all methods": {"on_each_member's_sign": {"agree": 4, "disagree": 0}, "on_each_pair's_order": {"agree": 6, "disagree": 0}}, "r²SCAN against r²SCAN+rVV10": {"on_each_member's_sign": {"agree": 4, "disagree": 0}, "on_each_pair's_order": {"agree": 6, "disagree": 0}, "mean_difference": 0.125, "mean_absolute_difference_as_percent_of_the_mean_size": 0.2, "mean_absolute_difference_in_changes_between_members_as_percent_of_their_mean_size": 3.1}, "PBEsol against r²SCAN+rVV10": {"on_each_member's_sign": {"agree": 4, "disagree": 0}, "on_each_pair's_order": {"agree": 6, "disagree": 0}, "mean_difference": -1.32, "mean_absolute_difference_as_percent_of_the_mean_size": 1.2, "mean_absolute_difference_in_changes_between_members_as_percent_of_their_mean_size": 2.8}, "LDA against r²SCAN+rVV10": {"on_each_member's_sign": {"agree": 4, "disagree": 0}, "on_each_pair's_order": {"agree": 6, "disagree": 0}, "mean_difference": -0.35, "mean_absolute_difference_as_percent_of_the_mean_size": 0.6, "mean_absolute_difference_in_changes_between_members_as_percent_of_their_mean_size": 8.6}}}]}